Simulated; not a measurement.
{"material": "amorphous Zn₅₃Hf₁₇Sn₁₆In₁₄ oxide", "family": "amorphous oxide semiconductors", "design": {"base": "Zn", "second": "In", "second_percent": 14, "third": "Hf", "third_percent": 17, "fourth": "Sn", "fourth_percent": 16}, "nominal_atomic_percent": {"Hf": 7.08, "In": 5.83, "O": 58.33, "Sn": 6.67, "Zn": 22.08}, "method": "One cell of this glass, which learned potentials quenched from the melt and DFT then relaxed. One cell's values scatter about the glass's. Springs kept the hot anions from pairing. So fast a quench leaves more disorder than a real glass has, and the composition may really crystallise or unmix. VASP then calculated the cells in r²SCAN+rVV10 at one k-point, without spin. A cell counts as relaxed if no force is over 0.15 eV/Å. A learned potential proposes how the ions follow a strain or a field, and directions in which it slides are pinned. That can leave one cell's modulus a fifth too high. The moduli are Voigt's averages, an upper bound. Neighbours are counted within 1.32 times the cation's usual distance to its three nearest anions, and their means are over the cations. The mean bond length averages each kind of bond's median. The formation energy is from the elements' crystals and molecules, whose runs had their own cutoff and k-meshes, with no correction. The electrons' responses are plain r²SCAN's. ε∞ is from our DFT code, by perturbation theory on a 3×3×3 mesh, with the cells as VASP had relaxed them. The ions' part of κ is VASP's, with Born charges from a finite field at one k-point. The spectrum is VASP's, of independent electrons on a 3×3×3 mesh, with the empty bands raised by HSE06's shift. Tauc's line is fitted where α is 30,000 to 200,000 per cm, and no gap is given where it ends well below the cells' lowest transitions. The index is at 633 nm, from our DFT code's ε∞, with that spectrum's dispersion.", "check_against_measurements": {"summary": "Against measurements on dense films and bulk glasses of oxides and oxynitrides, this method's mean error, and its root-mean-square error in a change, were: density 1% low and 5% (45 cases); Young's modulus 18% low and 21% (29 cases); index 1% high and 3% (34 cases); dielectric constant κ 3% low and 37% (76 cases); Tauc gap 13% low and 23% (31 cases, and 1 with no value). Over amorphous materials of all sorts, they were 1% high and 2% for 50 bond lengths, and 1% high and 13% for 53 coordination numbers. No formation energy or thermal conductivity was compared. Those cases had ε∞ from VASP's finite field at one k-point, so the index and κ with our DFT code's ε∞ haven't been compared with measurements.", "properties": {"density": {"bar": "met", "least_change_taken_as_resolved": "12%"}, "Young's modulus": {"bar": "missed, with an error in a change of 21% (23% among films), against a bar of 11% and 64% for predicting no change", "least_change_taken_as_resolved": "26%"}, "refractive index": {"bar": "missed, with an error in a change of 4.1% among films, against a bar of 3.5% and 19% for predicting no change", "least_change_taken_as_resolved": "7%"}, "dielectric constant κ": {"bar": "missed, with an error in a change of 37% (45% among films), against a bar of 15% and 90% for predicting no change", "least_change_taken_as_resolved": "57%"}, "mean bond length": {"bar": "missed, with an error in a change of 2.7% among films, against a bar of 2% and 22% for predicting no change", "least_change_taken_as_resolved": "4%"}, "mean coordination number": {"bar": "missed, with an error in a change of 13% (15% among films), against a bar of 10% and 69% for predicting no change", "least_change_taken_as_resolved": "17%"}}}, "atoms_in_the_cell": {"Hf": 7, "In": 6, "O": 60, "Sn": 7, "Zn": 23}, "density_g_per_cm3": 7.102, "youngs_modulus_gpa": 135.549, "mean_coordination": 5.302, "mean_bond_length_angstrom": 2.071, "formation_energy_ev_per_atom": -2.088, "static_dielectric_constant": 17.13, "refractive_index": 2.134, "bulk_modulus_gpa": 141.361, "shear_modulus_gpa": 50.571, "electronic_dielectric_constant": 4.373, "hse06_gap_between_levels_at_gamma_ev": 2.808, "failures": [], "structure_from_the_learned_potential": {"cubic_cell_side_angstrom": 10.72, "positions_angstrom": {"Hf": [[4.954, 1.025, 10.14], [0.521, 1.0, 4.528], [8.953, 6.424, 6.358], [0.61, 8.836, 2.498], [7.978, 6.746, 2.791], [4.619, 5.336, 2.879], [7.867, 1.041, 9.28]], "In": [[3.417, 4.059, 8.15], [8.772, 8.831, 10.611], [10.625, 5.725, 1.046], [1.646, 10.006, 10.381], [8.968, 2.527, 6.343], [5.42, 8.609, 5.151]], "O": [[4.767, 0.662, 1.407], [0.67, 0.472, 8.993], [1.104, 8.708, 6.866], [3.901, 2.672, 9.678], [5.648, 4.057, 4.0], [5.227, 1.487, 4.592], [10.28, 6.063, 7.94], [10.287, 2.022, 2.941], [10.396, 9.793, 0.799], [7.747, 6.143, 4.693], [9.779, 7.555, 2.722], [6.471, 2.453, 9.732], [1.375, 0.726, 6.35], [0.829, 4.549, 2.56], [3.403, 10.692, 9.269], [2.316, 5.555, 7.071], [5.63, 8.109, 9.472], [8.722, 9.878, 8.754], [9.338, 8.356, 5.731], [5.335, 4.804, 7.047], [10.675, 5.837, 5.302], [5.933, 0.11, 8.483], [1.443, 2.06, 0.456], [6.945, 10.709, 0.16], [4.183, 4.114, 1.391], [7.047, 1.978, 7.125], [3.864, 2.257, 6.841], [2.352, 1.814, 3.643], [6.854, 5.167, 9.553], [9.318, 2.161, 8.358], [9.512, 0.478, 5.816], [6.831, 9.998, 6.07], [0.076, 3.062, 5.399], [1.701, 7.47, 3.739], [4.67, 9.581, 3.296], [9.818, 4.119, 10.407], [4.648, 7.53, 6.946], [1.174, 7.424, 0.998], [1.671, 5.045, 10.502], [1.634, 10.007, 4.065], [3.183, 4.671, 4.398], [4.185, 10.014, 6.386], [8.19, 4.538, 6.948], [4.53, 6.955, 4.214], [1.383, 3.144, 8.261], [8.926, 4.957, 2.297], [2.363, 8.137, 9.285], [4.011, 7.017, 1.412], [7.139, 8.613, 3.773], [2.335, 9.716, 1.585], [7.518, 0.499, 3.112], [9.082, 6.827, 10.719], [8.079, 3.122, 4.535], [9.175, 1.577, 0.122], [6.871, 2.895, 1.579], [7.212, 8.377, 1.309], [6.329, 5.886, 1.852], [4.133, 5.702, 9.439], [9.971, 10.195, 3.447], [7.454, 7.237, 7.548]], "Sn": [[2.733, 6.682, 10.631], [5.453, 0.891, 6.56], [0.084, 2.418, 9.709], [6.628, 2.358, 3.436], [6.258, 10.032, 2.035], [5.727, 6.424, 8.312], [8.421, 9.85, 4.725]], "Zn": [[2.757, 3.515, 0.289], [3.292, 0.317, 2.756], [5.841, 7.209, 0.47], [0.478, 7.83, 5.243], [6.788, 4.613, 5.462], [5.871, 4.07, 0.307], [3.6, 2.789, 4.858], [7.082, 9.121, 7.944], [1.274, 7.067, 7.933], [10.576, 10.282, 7.402], [3.791, 6.012, 5.852], [1.478, 5.528, 4.04], [2.323, 1.32, 7.932], [8.903, 5.532, 9.289], [0.672, 4.435, 6.758], [6.75, 3.677, 8.148], [4.055, 9.005, 8.34], [8.598, 3.426, 1.029], [9.842, 3.91, 3.728], [9.477, 0.65, 1.807], [3.361, 8.164, 2.886], [2.378, 9.836, 5.872], [1.29, 2.73, 2.259]]}}, "structure_relaxed_by_dft": {"cubic_cell_side_angstrom": 10.696, "positions_angstrom": {"Hf": [[4.942, 1.023, 10.114], [0.525, 1.014, 4.519], [8.925, 6.412, 6.354], [0.626, 8.818, 2.489], [7.954, 6.741, 2.795], [4.588, 5.322, 2.867], [7.85, 1.03, 9.242]], "In": [[3.403, 4.05, 8.125], [8.79, 8.797, 10.591], [10.59, 5.703, 1.028], [1.656, 10.0, 10.359], [8.957, 2.531, 6.335], [5.427, 8.578, 5.144]], "O": [[4.742, 0.68, 1.406], [0.664, 0.462, 8.969], [1.118, 8.682, 6.846], [3.901, 2.676, 9.644], [5.629, 4.05, 3.989], [5.213, 1.478, 4.578], [10.267, 6.031, 7.911], [10.242, 2.036, 2.943], [10.391, 9.781, 0.8], [7.72, 6.128, 4.699], [9.753, 7.552, 2.686], [6.46, 2.453, 9.707], [1.366, 0.717, 6.331], [0.84, 4.552, 2.532], [3.395, 10.673, 9.241], [2.308, 5.542, 7.054], [5.614, 8.102, 9.447], [8.709, 9.844, 8.735], [9.329, 8.345, 5.746], [5.319, 4.781, 7.044], [10.622, 5.811, 5.262], [5.921, 0.116, 8.462], [1.441, 2.017, 0.462], [6.887, 10.694, 0.139], [4.164, 4.095, 1.385], [7.041, 1.957, 7.112], [3.856, 2.251, 6.822], [2.343, 1.832, 3.641], [6.827, 5.166, 9.547], [9.295, 2.16, 8.342], [9.487, 0.486, 5.812], [6.815, 9.975, 6.058], [0.093, 3.057, 5.384], [1.7, 7.471, 3.739], [4.697, 9.574, 3.298], [9.797, 4.094, 10.384], [4.634, 7.505, 6.922], [1.165, 7.399, 0.996], [1.655, 5.031, 10.453], [1.674, 10.017, 4.014], [3.17, 4.667, 4.386], [4.176, 9.984, 6.374], [8.175, 4.532, 6.963], [4.518, 6.95, 4.195], [1.38, 3.135, 8.243], [8.901, 4.95, 2.293], [2.357, 8.12, 9.267], [4.005, 6.996, 1.415], [7.148, 8.568, 3.781], [2.37, 9.665, 1.571], [7.514, 0.493, 3.107], [9.077, 6.801, 10.651], [8.062, 3.13, 4.541], [9.144, 1.55, 0.118], [6.849, 2.873, 1.576], [7.213, 8.37, 1.307], [6.318, 5.879, 1.873], [4.112, 5.692, 9.412], [9.97, 10.168, 3.461], [7.423, 7.222, 7.528]], "Sn": [[2.725, 6.664, 10.614], [5.436, 0.888, 6.54], [0.088, 2.399, 9.687], [6.618, 2.361, 3.436], [6.244, 10.032, 2.011], [5.705, 6.409, 8.298], [8.407, 9.829, 4.726]], "Zn": [[2.738, 3.495, 0.282], [3.289, 0.324, 2.77], [5.833, 7.2, 0.473], [0.475, 7.795, 5.236], [6.75, 4.603, 5.467], [5.861, 4.051, 0.299], [3.589, 2.789, 4.855], [7.042, 9.1, 7.956], [1.268, 7.051, 7.928], [10.53, 10.24, 7.387], [3.75, 6.026, 5.819], [1.468, 5.52, 4.027], [2.319, 1.303, 7.905], [8.866, 5.477, 9.246], [0.672, 4.424, 6.747], [6.721, 3.658, 8.132], [4.011, 8.979, 8.297], [8.585, 3.392, 1.04], [9.822, 3.937, 3.735], [9.447, 0.645, 1.818], [3.374, 8.173, 2.875], [2.375, 9.809, 5.83], [1.278, 2.73, 2.254]]}}, "run_times": ["r²SCAN response to a field in our DFT code, 4 runs (98 to 103 atoms): 32 to 42 s each on one H100."]}